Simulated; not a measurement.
{"material": "amorphous SiO₂/largely crystalline HfO₂ with an oxide layer of 75% B and 25% Ba", "family": "dipole layers between amorphous silica and largely crystalline hafnia", "design": {"dopant": "B", "codopant": "Ba", "share": 25}, "added_cations_1e14_per_cm2": {"B": 5.44, "Ba": 1.81}, "method": "Learned potentials made this structure. NEP89 quenched the two films, and PET-MAD relaxed them, and then, with every mass set to 25 u, melted the middle of the stack at 5000 K, held it at 3200 K for 4.5 ps, cooled it to 1400 K in 9 ps and then to 100 K, and relaxed it. r²SCAN at 500 eV (PAW, Γ point, dipole correction) then relaxed it for up to 12 steps, towards 0.12 eV/Å. Atoms tagged 0 stayed where the potentials put them, and those tagged 2 moved as one body. The undoped stacks' and crystalline oxides' values were calculated beforehand in the DFT code, with the same PAW files. A threshold shift is the vacuum step of a blank, which is the same stack with a layer of HfO₂, less this stack's.", "check_against_measurements": "This method missed its check: for six elements, differences between mean shifts were 0.32 V off, where 0.25 was allowed and predicting no change gives 0.44. That supports a large change's direction, and not its size. The other quantities are unchecked. No measured shift was compared for B. No measured shift was compared for Ba.", "limits": "There is no silicon channel, gate metal or fixed charge, and the layer was put at the interface by hand. The potentials have no explicit long-range electrostatics. PET-MAD's energies favour large dipoles more than r²SCAN's do, so it probably exaggerates differences between layers. The slab's free faces can set its gap. The melt's height is fixed by an assumed volume for each oxide, which the added thickness mostly repeats.", "note": "This is one small glass. Its step scatters from glass to glass by 0.6 to 1.2 V, depending on the layer, so only the mean of many is a prediction. A state's shares are as the DFT code divides it among the atoms, and another division would give other shares.", "zero_of_the_shifts": "The blank only adds HfO₂ to HfO₂, which should shift nothing, yet its vacuum step lies 0.26 ± 0.05 V from that of the stack with no layer, for an unknown cause. So the zero of these shifts is unsure by about that much, and those from the blank were mostly more negative than the measured ones.", "threshold_shift_of_all_cells_V": {"mean": -0.662, "standard_error": 0.083, "cells": 128, "mean_from_the_stack_with_no_layer": -0.397}, "r2SCAN": {"vacuum_step_hafnia_less_silica_eV": -0.448, "slab_gap_eV": 4.574, "highest_filled_state_shares": {"O": 0.95, "Si": 0.0, "Hf": 0.05, "Ba": 0.0, "B": 0.0}, "lowest_empty_state_shares": {"O": 0.4, "Si": 0.0, "Hf": 0.6, "Ba": 0.0, "B": 0.0}, "threshold_shift_V": -1.381, "largest_force_left_eV_per_angstrom": 0.073, "dopants": {"B": {"effective_coordination_number": 2.8, "oxygen_bond_angstrom": 1.356, "share_of_its_oxygens_on_Si": 0.25, "share_of_its_oxygens_on_Hf": 0.62}, "Ba": {"effective_coordination_number": 5.07, "oxygen_bond_angstrom": 2.646, "share_of_its_oxygens_on_Si": 0.09, "share_of_its_oxygens_on_Hf": 0.82}}, "Si_O_Si_bridges": 45, "oxygens_on_one_Si": 6, "O_O_bonds": 0}, "structure_from_the_learned_potentials": {"cell_angstrom": [10.5, 10.5, 29.0], "elements": "O O Si O O Si O O O O Si Si O Si O O Si Si Si O Si O O O Si Si O O O O Si Si O O O O Si O O O O O Si O Si Si O Si O O O O Si O O O O O O O O Si O Si Si Si O O Si O O O O O Hf O O O O O O Hf Hf Hf Hf O Hf Hf O O O O O O O Hf O Hf O O O O O O Hf O Hf Hf O O Hf O Hf O O O O O Hf Hf Hf O O Hf O O O Hf O O O Hf Hf O O Hf O O O O Hf Hf O O Ba B O Ba B O O O B B B O O O O O B O O", "tags": "1001110011011110011100101001010001101000000101000011000101100111111101012112212121111221111122222121122112221122212211111111222211122122121122221111111111111111111", "positions_angstrom": [[8.677, 5.392, 11.755], [4.109, 6.675, 7.434], [1.584, 4.051, 7.957], [7.999, 8.052, 11.839], [6.289, 6.264, 11.294], [1.584, 4.403, 11.135], [2.352, 7.379, 5.681], [8.678, 5.124, 7.574], [3.547, 2.188, 9.985], [8.803, 3.625, 9.686], [1.629, 8.667, 6.401], [7.583, 6.515, 12.182], [1.44, 10.359, 12.306], [1.688, 9.001, 9.533], [6.801, 0.133, 12.154], [1.655, 8.47, 8.028], [7.398, 9.168, 8.49], [3.697, 8.753, 13.825], [7.934, 9.612, 11.497], [2.834, 3.689, 11.941], [3.836, 0.393, 6.259], [2.869, 3.189, 7.489], [3.208, 7.444, 12.888], [0.127, 3.354, 7.793], [2.898, 6.909, 11.392], [7.943, 5.652, 6.21], [7.91, 9.407, 5.39], [0.285, 8.931, 10.362], [6.96, 10.434, 7.57], [2.73, 8.157, 10.405], [5.672, 6.67, 7.854], [6.789, 10.482, 5.949], [5.194, 10.15, 5.709], [2.178, 0.031, 9.554], [4.577, 9.588, 12.756], [5.534, 3.272, 6.615], [0.2, 9.448, 11.893], [0.074, 8.82, 5.913], [6.182, 8.06, 8.549], [6.534, 6.389, 6.522], [7.602, 4.289, 5.338], [2.514, 9.981, 6.007], [3.943, 3.288, 6.26], [4.81, 10.471, 10.285], [9.007, 8.393, 6.116], [5.17, 0.213, 11.842], [3.984, 0.674, 7.864], [2.973, 6.073, 6.428], [8.116, 2.613, 7.241], [3.692, 1.853, 5.505], [0.19, 3.751, 11.57], [1.763, 4.308, 9.544], [9.042, 3.619, 8.089], [3.614, 4.779, 5.606], [7.008, 1.477, 5.305], [3.931, 5.972, 10.581], [8.846, 6.849, 5.563], [1.577, 5.977, 11.558], [8.368, 2.704, 12.061], [8.65, 8.45, 7.714], [5.913, 5.393, 8.822], [3.632, 0.7, 9.404], [9.306, 10.238, 12.066], [9.101, 3.877, 11.268], [4.097, 2.883, 11.327], [5.392, 5.339, 10.37], [0.795, 0.984, 14.283], [5.346, 3.825, 10.918], [7.038, 2.917, 6.075], [7.778, 9.761, 9.915], [1.665, 5.462, 7.179], [4.715, 1.712, 12.29], [0.495, 5.956, 23.689], [1.322, 1.162, 18.64], [2.794, 4.447, 19.485], [8.135, 7.698, 21.68], [5.415, 0.702, 21.875], [4.09, 7.877, 17.829], [8.18, 2.446, 23.634], [9.282, 2.42, 20.076], [0.49, 2.456, 23.694], [5.466, 9.3, 17.921], [3.05, 7.633, 19.492], [8.118, 4.017, 19.518], [7.457, 4.097, 15.886], [0.488, 9.459, 23.695], [6.887, 4.197, 23.262], [8.242, 7.78, 19.499], [8.974, 5.888, 19.956], [8.522, 5.948, 15.521], [6.953, 9.548, 19.249], [1.112, 3.532, 18.878], [8.135, 4.195, 21.676], [8.179, 9.443, 23.64], [5.414, 4.202, 21.872], [1.637, 7.708, 23.266], [0.165, 0.704, 21.878], [3.039, 0.533, 19.552], [2.885, 7.713, 21.679], [3.831, 2.451, 19.976], [8.858, 2.706, 15.011], [8.135, 0.694, 21.682], [5.414, 7.705, 21.874], [6.78, 2.26, 19.474], [7.602, 1.964, 13.687], [0.162, 7.707, 21.879], [4.299, 2.453, 22.161], [6.886, 7.698, 23.265], [8.127, 8.292, 15.012], [9.138, 0.615, 17.835], [1.635, 0.707, 23.269], [8.184, 5.942, 23.635], [9.55, 2.452, 22.163], [4.498, 0.661, 18.072], [5.738, 2.45, 23.689], [2.931, 9.458, 23.639], [6.254, 4.712, 18.896], [0.365, 9.857, 16.346], [5.229, 2.716, 18.225], [0.098, 9.657, 18.235], [10.008, 1.08, 15.833], [1.854, 6.166, 18.872], [8.585, 4.068, 17.609], [8.123, 0.76, 19.554], [2.886, 4.205, 21.676], [2.936, 5.957, 23.63], [2.933, 2.46, 23.638], [9.552, 5.951, 22.163], [2.48, 9.744, 14.305], [0.195, 8.141, 12.939], [6.124, 5.536, 16.69], [9.548, 9.454, 22.166], [6.884, 0.697, 23.266], [1.808, 9.278, 19.256], [5.742, 5.951, 23.686], [4.303, 5.954, 22.157], [9.603, 7.914, 18.089], [0.164, 4.202, 21.878], [0.517, 2.498, 16.843], [4.082, 5.966, 20.12], [1.64, 4.205, 23.264], [4.298, 9.454, 22.164], [5.737, 9.45, 23.692], [2.885, 0.711, 21.682], [0.051, 5.596, 17.13], [7.616, 9.503, 15.437], [6.518, 3.447, 14.157], [3.832, 5.965, 15.711], [1.587, 0.089, 13.699], [1.116, 6.698, 14.796], [3.757, 4.036, 17.809], [8.156, 0.186, 14.898], [7.939, 6.939, 14.83], [6.308, 5.796, 18.017], [0.959, 2.414, 18.118], [6.643, 9.565, 16.378], [9.387, 9.556, 20.07], [6.644, 7.064, 18.462], [7.17, 6.529, 13.729], [4.457, 8.188, 15.06], [0.705, 7.429, 13.885], [4.238, 9.42, 20.035], [6.304, 2.65, 16.658]]}, "structure_after_r2SCAN": {"cell_angstrom": [10.5, 10.5, 29.0], "elements": "O O Si O O Si O O O O Si Si O Si O O Si Si Si O Si O O O Si Si O O O O Si Si O O O O Si O O O O O Si O Si Si O Si O O O O Si O O O O O O O O Si O Si Si Si O O Si O O O O O Hf O O O O O O Hf Hf Hf Hf O Hf Hf O O O O O O O Hf O Hf O O O O O O Hf O Hf Hf O O Hf O Hf O O O O O Hf Hf Hf O O Hf O O O Hf O O O Hf Hf O O Hf O O O O Hf Hf O O Ba B O Ba B O O O B B B O O O O O B O O", "tags": "1001110011011110011100101001010001101000000101000011000101100111111101012112212121111221111122222121122112221122212211111111222211122122121122221111111111111111111", "positions_angstrom": [[8.804, 5.32, 11.726], [4.109, 6.675, 7.434], [1.584, 4.051, 7.957], [8.089, 7.975, 11.856], [6.41, 6.185, 11.29], [1.646, 4.337, 11.127], [2.352, 7.379, 5.681], [8.678, 5.124, 7.574], [3.629, 2.141, 9.959], [8.812, 3.576, 9.686], [1.629, 8.667, 6.401], [7.705, 6.421, 12.183], [1.533, 10.244, 12.391], [1.731, 8.944, 9.558], [6.869, 0.041, 12.16], [1.655, 8.47, 8.028], [7.398, 9.168, 8.49], [3.807, 8.625, 13.869], [8.006, 9.531, 11.505], [2.897, 3.612, 11.912], [3.836, 0.393, 6.259], [2.869, 3.189, 7.489], [3.227, 7.419, 12.872], [0.127, 3.354, 7.793], [2.943, 6.845, 11.401], [7.943, 5.652, 6.21], [7.91, 9.407, 5.39], [0.356, 8.859, 10.432], [6.96, 10.434, 7.57], [2.785, 8.041, 10.346], [5.672, 6.67, 7.854], [6.789, 10.482, 5.949], [5.194, 10.15, 5.709], [2.243, -0.033, 9.606], [4.676, 9.52, 12.826], [5.534, 3.272, 6.615], [0.272, 9.369, 11.971], [0.074, 8.82, 5.913], [6.182, 8.06, 8.549], [6.534, 6.389, 6.522], [7.602, 4.289, 5.338], [2.514, 9.981, 6.007], [3.943, 3.288, 6.26], [4.856, 10.392, 10.309], [9.007, 8.393, 6.116], [5.226, 0.138, 11.875], [3.984, 0.674, 7.864], [2.973, 6.073, 6.428], [8.116, 2.613, 7.241], [3.692, 1.853, 5.505], [0.269, 3.637, 11.526], [1.811, 4.307, 9.531], [9.042, 3.619, 8.089], [3.614, 4.779, 5.606], [7.008, 1.477, 5.305], [4.013, 5.91, 10.651], [8.846, 6.849, 5.563], [1.63, 5.901, 11.574], [8.47, 2.624, 12.104], [8.65, 8.45, 7.714], [5.913, 5.393, 8.822], [3.691, 0.641, 9.422], [9.37, 10.172, 12.097], [9.174, 3.785, 11.268], [4.173, 2.817, 11.311], [5.464, 5.29, 10.39], [0.846, 0.774, 14.395], [5.422, 3.764, 10.911], [7.038, 2.917, 6.075], [7.836, 9.702, 9.922], [1.665, 5.462, 7.179], [4.751, 1.637, 12.28], [0.659, 5.586, 23.814], [1.476, 0.816, 18.791], [2.971, 4.082, 19.595], [8.3, 7.327, 21.805], [5.579, 0.332, 22.0], [4.273, 7.555, 17.936], [8.344, 2.076, 23.759], [9.45, 2.059, 20.19], [0.654, 2.086, 23.819], [5.653, 8.977, 18.059], [3.228, 7.274, 19.608], [8.287, 3.659, 19.642], [7.57, 3.765, 16.012], [0.652, 9.089, 23.82], [7.052, 3.827, 23.386], [8.431, 7.408, 19.618], [9.158, 5.523, 20.073], [8.595, 5.626, 15.565], [7.134, 9.186, 19.375], [1.267, 3.189, 19.048], [8.3, 3.825, 21.801], [8.344, 9.072, 23.765], [5.579, 3.832, 21.996], [1.802, 7.337, 23.391], [0.329, 0.334, 22.003], [3.2, 0.176, 19.682], [3.049, 7.343, 21.804], [4.0, 2.092, 20.098], [9.036, 2.437, 15.129], [8.299, 0.324, 21.807], [5.579, 7.335, 21.998], [6.952, 1.89, 19.586], [7.855, 1.719, 13.737], [0.327, 7.337, 22.004], [4.464, 2.082, 22.286], [7.05, 7.327, 23.389], [8.3, 8.001, 15.122], [9.293, 0.269, 17.958], [1.8, 0.337, 23.394], [8.349, 5.571, 23.76], [9.715, 2.081, 22.288], [4.66, 0.31, 18.199], [5.903, 2.08, 23.814], [3.095, 9.088, 23.764], [6.418, 4.343, 19.035], [0.531, 9.567, 16.455], [5.394, 2.337, 18.341], [0.267, 9.308, 18.345], [10.123, 0.779, 16.003], [2.098, 5.819, 18.851], [8.73, 3.753, 17.719], [8.298, 0.401, 19.695], [3.05, 3.835, 21.8], [3.1, 5.587, 23.755], [3.097, 2.09, 23.762], [9.717, 5.581, 22.287], [2.609, 9.621, 14.386], [0.234, 8.083, 13.039], [6.225, 5.185, 16.833], [9.713, 9.084, 22.291], [7.048, 0.327, 23.391], [1.98, 8.914, 19.356], [5.906, 5.58, 23.81], [4.467, 5.584, 22.282], [9.787, 7.559, 18.199], [0.329, 3.832, 22.002], [0.675, 2.172, 17.004], [4.238, 5.608, 20.238], [1.804, 3.834, 23.389], [4.462, 9.084, 22.289], [5.902, 9.08, 23.817], [3.05, 0.341, 21.807], [0.188, 5.247, 17.192], [7.764, 9.208, 15.534], [6.681, 3.087, 14.264], [3.889, 5.824, 15.996], [1.683, -0.067, 13.797], [1.168, 6.612, 14.871], [3.928, 3.658, 17.932], [8.282, -0.102, 14.991], [8.08, 6.662, 14.881], [6.461, 5.43, 18.159], [1.111, 2.072, 18.283], [6.806, 9.238, 16.496], [9.57, 9.193, 20.183], [6.831, 6.688, 18.599], [7.339, 6.343, 13.733], [4.572, 7.966, 15.052], [0.749, 7.366, 13.986], [4.407, 9.06, 20.15], [6.48, 2.285, 16.783]]}, "run_times": ["melt and quench of 2 cells with the learned potential PET-MAD, 64 runs (163 atoms): 2,264 to 5,945 s each on 4 vCPUs (AMD EPYC, Intel Xeon).", "r²SCAN relaxation, 128 runs (163 atoms): 100 to 1,123 s each on 16 vCPUs (AMD EPYC, Intel Xeon).", "HSE06 single point, 4 runs (163 atoms): 363 to 443 s each on 16 vCPUs (AMD EPYC)."]}